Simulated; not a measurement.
{"series": "Sc(Cp)* → Sc(cyclo[CCHCHCHCH])* + H* (Cp is cyclopentadienyl, C5H5), on the clean faces of conductors", "what_changes": "the face", "about": "These values are gathered from the members' own records, and the series may have further members that aren't given here. A pair of members is compared in the methods that have both. The methods disagree on it if two put it in opposite orders, each by more than any stated margin, and it's otherwise too close to tell if one is within that margin. Signs are counted likewise. A percentage is null where the mean size is within the margin. Agreement between methods doesn't show that they're right.", "quantities": [{"quantity": "the reaction's energy, in eV", "methods_and_checks": ["Plane-wave PAW DFT. rev-vdW-DF2 made the structures and vibrations, from starts that learned potentials proposed, and r²SCAN+rVV10, optB88-vdW and RPBE are single points on those structures. optB88-vdW is close kin to rev-vdW-DF2, so their agreement shows little, and RPBE has no dispersion, so it binds large fragments too weakly. A star marks what is adsorbed. Each fragment is alone in its cell on a clean face, where a film that grows is crowded and rough. Energies are electronic, with no zero-point energy unless they say so. Against 9 binding energies of H, O and small molecules on Ru, Rh and Ir, derived from measurements, the mean absolute error was 0.33 eV (29% of the mean size) in rev-vdW-DF2, 0.49 (43%) in r²SCAN+rVV10, 0.33 (29%) in optB88-vdW and 0.29 (25%) in RPBE. In rev-vdW-DF2, all of them were too strong. RPBE's error is mostly that of NH₃ and two alkanes, which it binds too weakly or not at all. In rev-vdW-DF2, 7 differences between them of over 0.2 eV (0.61 on average) were 25% off, and 100% had the right sign. So rev-vdW-DF2 missed our pass mark (0.2 eV and 25%, with differences under 50% off and 85% right in sign). Trends between faces are barely tested. No measured case had a halogen, a precursor or a large ligand, or was on Mo or a compound. In all 26 whole reactions that were checked against tabulated enthalpies (of metal halides, carbonyls and RuO₄), all four methods put the way from the gaseous precursor to the film too far uphill, by a mean 1.6 to 1.9 eV a molecule (47% to 57% of the mean size). Their spread doesn't show this error, and how it's shared among the steps is unknown."], "members": [{"member": "Al₃Sc(111)", "rev-vdW-DF2": 0.12, "r²SCAN+rVV10": 0.14, "optB88-vdW": 0.14, "RPBE": 0.51}, {"member": "ScSi(010)", "rev-vdW-DF2": -0.16, "r²SCAN+rVV10": -0.2, "optB88-vdW": -0.19, "RPBE": 0.0}], "agreement": {"margin": 0.05, "all methods but RPBE": {"on_each_member's_sign": {"agree": 2, "disagree": 0}, "on_each_pair's_order": {"agree": 1, "disagree": 0}}, "all methods": {"on_each_member's_sign": {"agree": 1, "disagree": 0, "too_close_to_tell": 1}, "on_each_pair's_order": {"agree": 1, "disagree": 0}}, "r²SCAN+rVV10 against rev-vdW-DF2": {"on_each_member's_sign": {"agree": 2, "disagree": 0}, "on_each_pair's_order": {"agree": 1, "disagree": 0}, "mean_difference": -0.01, "mean_absolute_difference_as_percent_of_the_mean_size": 21.4, "mean_absolute_difference_in_changes_between_members_as_percent_of_their_mean_size": 21.4}, "optB88-vdW against rev-vdW-DF2": {"on_each_member's_sign": {"agree": 2, "disagree": 0}, "on_each_pair's_order": {"agree": 1, "disagree": 0}, "mean_difference": -0.005, "mean_absolute_difference_as_percent_of_the_mean_size": 17.9, "mean_absolute_difference_in_changes_between_members_as_percent_of_their_mean_size": 17.9}, "RPBE against rev-vdW-DF2": {"on_each_member's_sign": {"agree": 1, "disagree": 0, "too_close_to_tell": 1}, "on_each_pair's_order": {"agree": 1, "disagree": 0}, "mean_difference": 0.275, "mean_absolute_difference_as_percent_of_the_mean_size": 196.4, "mean_absolute_difference_in_changes_between_members_as_percent_of_their_mean_size": 82.1}}}, {"quantity": "the barrier, as the rise from the reactants to the highest of them, the top and the products, in eV", "methods_and_checks": ["Plane-wave PAW DFT. rev-vdW-DF2 made the structures and vibrations, from starts that learned potentials proposed, and r²SCAN+rVV10, optB88-vdW and RPBE are single points on those structures. optB88-vdW is close kin to rev-vdW-DF2, so their agreement shows little, and RPBE has no dispersion, so it binds large fragments too weakly. A star marks what is adsorbed. Each fragment is alone in its cell on a clean face, where a film that grows is crowded and rough. Energies are electronic, with no zero-point energy unless they say so. Against 15 barriers of small molecules on Ru, Rh, Ir and NiAl, derived from measurements (three are those of functionals that match molecular beams, one of them RPBE), the mean absolute error was 0.41 eV (46% of the mean size) in rev-vdW-DF2, 0.50 (55%) in r²SCAN+rVV10, 0.35 (39%) in optB88-vdW and 0.16 (18%) in RPBE. On average rev-vdW-DF2 put the 7 from the gas 0.56 eV (77%) too low, the 5 splittings on the surface 0.29 eV (31%) too low and the 3 recombinations 0.28 eV (22%) too high. In rev-vdW-DF2, 29 differences between them of over 0.2 eV (0.87 on average) were 58% off, and 86% had the right sign. So rev-vdW-DF2 missed our pass mark (0.2 eV and 25%, with differences under 50% off and 85% right in sign). RPBE met it. Trends between faces are barely tested. No measured case had a halogen, a precursor or a large ligand, or was on Mo or a silicide. In all 26 whole reactions that were checked against tabulated enthalpies (of metal halides, carbonyls and RuO₄), all four methods put the way from the gaseous precursor to the film too far uphill, by a mean 1.6 to 1.9 eV a molecule (47% to 57% of the mean size). Their spread doesn't show this error, and how it's shared among the steps is unknown."], "members": [{"member": "Al₃Sc(111)", "rev-vdW-DF2": 1.15, "r²SCAN+rVV10": 1.26, "optB88-vdW": 1.18, "RPBE": 1.38}, {"member": "ScSi(010)", "note": "The top had the program's warning on its electronic state: cancelled moments.", "rev-vdW-DF2": 0.82, "r²SCAN+rVV10": 0.93, "optB88-vdW": 0.86, "RPBE": 0.94}], "agreement": {"margin": 0.05, "all methods but RPBE": {"on_each_member's_sign": {"agree": 2, "disagree": 0}, "on_each_pair's_order": {"agree": 1, "disagree": 0}}, "all methods": {"on_each_member's_sign": {"agree": 2, "disagree": 0}, "on_each_pair's_order": {"agree": 1, "disagree": 0}}, "r²SCAN+rVV10 against rev-vdW-DF2": {"on_each_member's_sign": {"agree": 2, "disagree": 0}, "on_each_pair's_order": {"agree": 1, "disagree": 0}, "mean_difference": 0.11, "mean_absolute_difference_as_percent_of_the_mean_size": 11.2, "mean_absolute_difference_in_changes_between_members_as_percent_of_their_mean_size": 0.0}, "optB88-vdW against rev-vdW-DF2": {"on_each_member's_sign": {"agree": 2, "disagree": 0}, "on_each_pair's_order": {"agree": 1, "disagree": 0}, "mean_difference": 0.035, "mean_absolute_difference_as_percent_of_the_mean_size": 3.6, "mean_absolute_difference_in_changes_between_members_as_percent_of_their_mean_size": 3.0}, "RPBE against rev-vdW-DF2": {"on_each_member's_sign": {"agree": 2, "disagree": 0}, "on_each_pair's_order": {"agree": 1, "disagree": 0}, "mean_difference": 0.175, "mean_absolute_difference_as_percent_of_the_mean_size": 17.8, "mean_absolute_difference_in_changes_between_members_as_percent_of_their_mean_size": 33.3}}}]}